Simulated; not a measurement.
{"formula": "SiTe2", "space_group": "P-3m1", "property": "vacancy", "of": {"defect": "Te vacancy", "charge": 0}, "method": {"name": "r²SCAN+rVV10 supercell, relaxed in a fixed cell", "program": "dft", "known_error": "In 25 pure metals the vacancy's energy was 0.3 eV from the measured one on average and up to 1.1 eV off; no alloy or metallic compound was checked, and of magnetic compounds only two oxides, whose O vacancies were 0.3 and 0.9 eV too high."}, "notes": ["It is in a supercell of 54 atoms that repeats every 11.4 Å.", "Its cell was run without spin, so no moment was looked for.", "The values leave out spin–orbit coupling.", "The remaining notes are on the crystal's structure and ground state.", "A real form can lie above another if it is made at high pressure or temperature. DFT can also misrank two forms, as r²SCAN puts rutile above anatase, and hcp Co above bcc."], "caution": "Some of these results are doubtful; see the notes after them.", "values": {"formation_energy_with_its_atom_put_in_its_element_eV": 0.59, "the_same_with_no_atom_moved_eV": 1.21, "element_as": "trigonal Te (space group P3_121)", "change_of_net_moment_muB": null}, "structure": {"cell": {"a": 3.788, "c": 6.74}, "sites": [["Si", "1a", 0, 0, 0], ["Te", "2d", "1/3", "2/3", 0.2386]], "relaxed_in": "r²SCAN+rVV10", "starting_structure": "a calculated one from the Materials Project"}, "ground_state": {"method": "r²SCAN+rVV10", "program": "dft", "energy_above_hull_meV_per_atom": 121, "magnetic_order": "none"}, "notes_on_the_results": {"notes": ["Relaxing moves the nearest atoms: 3 Si by 0.26 Å outwards on average.", "The final run's finer k-points lowered the vacancy's energy by 0.11 eV, which is included. A learned potential (PET-OMat) gave DFT its first guess. It also pushed the atoms around this vacancy to look for other minima, and the lowest that it reached in that way led DFT to a higher form. Also relaxed: the same site from a pushed guess, 0.08 eV higher (its largest move is Te's 1.99 Å and its shortest new contact is Te–Te at 2.87 Å).", "The crystal lies above a mixture that has elemental Te, so Te's chemical potential in it may be above the element's, which would raise the energy by as much.", "The remaining notes are on the crystal's structure and ground state.", "The crystal lies 121 meV per atom above another structure of this formula, one built by analogy with a form of SiS₂, in space group P2_1/c, whose strongest bonds, judged by their lengths, form a three-dimensional network."]}, "run_times": {"this_property": ["The learned potential PET-OMat, relaxations of a supercell with a vacancy (53 atoms, 1 defect position): 32 s on 16 vCPUs (AMD EPYC).", "r²SCAN+rVV10 relaxation in a fixed cell, 3 runs (18 k-points): from 50 s (53 atoms, 5 steps) to 2.1 min (53 atoms, 7 steps) on 16 vCPUs (AMD EPYC), summing to 3.9 min.", "r²SCAN+rVV10 single point, 2 runs (3 atoms): 4 s (324 k-points) and 8 s (2,250 k-points) on 4 vCPUs (AMD EPYC).", "r²SCAN+rVV10 single point, 3 runs (53 atoms): from 35 s (18 k-points) to 4.5 min (5×5×5 k-mesh) on 16 vCPUs (AMD EPYC), summing to 6.8 min.", "Together these used 3.0 vCPU-hours.", "Its runs, timed or not, include those on the perfect crystal, but not any shared ones behind its element's energy."]}}